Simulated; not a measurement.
{"material": "amorphous SiO₂/largely crystalline HfO₂ with an oxide layer of 75% Ge and 25% Ba", "family": "dipole layers between amorphous silica and largely crystalline hafnia", "design": {"dopant": "Ba", "codopant": "Ge", "share": 75}, "added_cations_1e14_per_cm2": {"Ba": 1.81, "Ge": 5.44}, "method": "Learned potentials made this structure. NEP89 quenched the two films, and PET-MAD relaxed them, and then, with every mass set to 25 u, melted the middle of the stack at 5000 K, held it at 3200 K for 4.5 ps, cooled it to 1400 K in 9 ps and then to 100 K, and relaxed it. r²SCAN at 500 eV (PAW, Γ point, dipole correction) then relaxed it for up to 12 steps, towards 0.12 eV/Å. Atoms tagged 0 stayed where the potentials put them, and those tagged 2 moved as one body. The undoped stacks' and crystalline oxides' values were calculated beforehand in the DFT code, with the same PAW files. A threshold shift is the vacuum step of a blank, which is the same stack with a layer of HfO₂, less this stack's.", "check_against_measurements": "This method missed its check: for six elements, differences between mean shifts were 0.32 V off, where 0.25 was allowed and predicting no change gives 0.44. That supports a large change's direction, and not its size. The other quantities are unchecked. No measured shift was compared for Ba. No measured shift was compared for Ge.", "limits": "There is no silicon channel, gate metal or fixed charge, and the layer was put at the interface by hand. The potentials have no explicit long-range electrostatics. PET-MAD's energies favour large dipoles more than r²SCAN's do, so it probably exaggerates differences between layers. The slab's free faces can set its gap. The melt's height is fixed by an assumed volume for each oxide, which the added thickness mostly repeats.", "note": "This is one small glass. Its step scatters from glass to glass by 0.6 to 1.2 V, depending on the layer, so only the mean of many is a prediction. A state's shares are as the DFT code divides it among the atoms, and another division would give other shares.", "zero_of_the_shifts": "The blank only adds HfO₂ to HfO₂, which should shift nothing, yet its vacuum step lies 0.26 ± 0.05 V from that of the stack with no layer, for an unknown cause. So the zero of these shifts is unsure by about that much, and those from the blank were mostly more negative than the measured ones.", "threshold_shift_of_all_cells_V": {"mean": -0.513, "standard_error": 0.077, "cells": 126, "mean_from_the_stack_with_no_layer": -0.243}, "r2SCAN": {"vacuum_step_hafnia_less_silica_eV": 0.029, "slab_gap_eV": 3.811, "highest_filled_state_shares": {"O": 0.93, "Si": 0.0, "Hf": 0.07, "Ge": 0.0, "Ba": 0.0}, "lowest_empty_state_shares": {"O": 0.61, "Si": 0.06, "Hf": 0.05, "Ge": 0.26, "Ba": 0.02}, "threshold_shift_V": -0.483, "largest_force_left_eV_per_angstrom": 0.112, "dopants": {"Ba": {"effective_coordination_number": 5.53, "oxygen_bond_angstrom": 2.788, "share_of_its_oxygens_on_Si": 0.09, "share_of_its_oxygens_on_Hf": 0.82}, "Ge": {"effective_coordination_number": 3.96, "oxygen_bond_angstrom": 1.753, "share_of_its_oxygens_on_Si": 0.45, "share_of_its_oxygens_on_Hf": 0.3}}, "Si_O_Si_bridges": 41, "oxygens_on_one_Si": 14, "O_O_bonds": 0}, "structure_from_the_learned_potentials": {"cell_angstrom": [10.5, 10.5, 30.0], "elements": "O O Si Si Si O O O Si O O Si O O Si O Si O Si Si O O O O O Si O Si O O O O Si O Si Si O O Si O O O O Si O O O O O O Si O O Si O O O O O O Si O Si O Si Si O O O Si Si O O O O O O O Hf O O Hf O Hf O Hf Hf O Hf O Hf Hf O O Hf O O O Hf O O O O O O Hf O O Hf O O Hf O O Hf O Hf O Hf O Hf Hf Hf O Hf O Hf O O O Hf O O O O O O O O O Hf O O Hf O Ge Ba O O O Ge Ge O O O O O O O Ge Ge O O Ba O Ge", "tags": "1110001110011001101110100001111000000010001001111010111100111110101110002211112111212211122112112221222112211121111121111221221112121211221111121111111111111111111111", "positions_angstrom": [[6.662, 0.689, 10.799], [9.728, 0.323, 11.094], [0.606, 5.953, 11.033], [5.177, 0.056, 7.111], [10.236, 8.836, 7.497], [8.065, 0.122, 8.81], [6.077, 4.333, 13.382], [1.648, 10.28, 10.605], [7.454, 3.518, 13.797], [1.141, 4.42, 7.891], [4.697, 5.555, 5.93], [1.971, 3.549, 11.799], [8.88, 4.341, 13.754], [2.021, 5.082, 5.526], [1.091, 3.98, 6.324], [2.294, 7.506, 14.407], [4.952, 0.042, 14.241], [6.965, 6.523, 7.074], [9.037, 9.964, 9.905], [4.747, 5.174, 9.596], [1.166, 6.484, 9.604], [5.476, 10.496, 8.674], [7.791, 6.637, 9.444], [4.266, 1.364, 6.712], [8.49, 2.088, 7.081], [3.159, 6.142, 6.056], [2.283, 10.496, 5.74], [5.352, 10.407, 10.249], [10.366, 2.576, 15.179], [0.867, 4.375, 10.94], [4.565, 6.769, 9.935], [9.384, 10.019, 6.701], [2.674, 8.983, 6.254], [4.204, 9.258, 6.832], [2.622, 1.268, 6.724], [8.585, 3.684, 6.738], [8.774, 4.814, 7.918], [2.877, 6.382, 7.644], [2.483, 0.98, 9.938], [6.706, 0.15, 6.505], [2.934, 7.616, 5.372], [1.292, 8.655, 7.086], [0.648, 8.773, 12.501], [8.154, 0.487, 7.232], [1.854, 2.555, 6.146], [9.622, 6.361, 11.415], [3.205, 4.636, 9.525], [7.867, 10.078, 13.325], [5.497, 4.479, 10.848], [9.471, 7.399, 7.304], [4.918, 4.785, 12.334], [7.084, 4.106, 6.147], [8.198, 8.918, 10.77], [0.6, 10.284, 11.833], [2.097, 2.285, 10.82], [5.357, 8.931, 10.955], [10.009, 3.853, 5.891], [5.543, 4.683, 8.294], [5.45, 0.567, 15.692], [1.116, 3.357, 13.214], [10.363, 3.899, 14.251], [4.701, 6.403, 12.466], [1.916, 7.798, 12.846], [2.164, 1.002, 8.284], [4.478, 7.606, 11.344], [2.068, 5.464, 8.707], [0.83, 0.71, 13.095], [3.989, 0.731, 10.452], [7.18, 2.926, 15.26], [8.352, 6.4, 7.936], [6.032, 5.204, 6.82], [10.206, 9.215, 9.078], [9.352, 3.367, 22.983], [1.846, 10.228, 22.364], [10.146, 1.792, 20.964], [2.811, 5.494, 16.462], [7.37, 3.344, 18.52], [3.339, 0.187, 14.431], [3.288, 8.628, 22.813], [9.65, 10.426, 19.174], [7.642, 4.357, 21.011], [0.669, 0.048, 20.596], [9.93, 8.711, 24.628], [5.99, 3.597, 21.979], [1.876, 1.633, 24.289], [3.057, 1.591, 22.626], [8.63, 1.751, 19.226], [5.069, 5.709, 21.704], [6.357, 2.356, 16.966], [4.106, 3.41, 22.779], [8.663, 1.448, 22.778], [3.428, 0.27, 16.53], [1.414, 0.368, 16.139], [6.787, 4.784, 23.524], [5.989, 0.095, 21.66], [2.158, 1.749, 20.793], [9.742, 7.061, 22.742], [7.189, 7.774, 24.554], [5.914, 6.648, 23.602], [5.021, 4.042, 17.061], [9.857, 10.203, 22.488], [1.481, 3.583, 22.49], [1.957, 8.679, 24.443], [7.536, 1.228, 20.769], [4.916, 1.908, 21.032], [0.603, 6.954, 24.203], [1.7, 6.843, 22.504], [0.112, 8.55, 20.555], [5.999, 7.275, 20.646], [7.329, 9.04, 20.725], [1.869, 5.058, 24.512], [3.738, 1.31, 19.52], [6.774, 2.184, 23.01], [2.923, 8.146, 20.912], [1.586, 1.624, 14.654], [7.767, 1.031, 17.544], [8.696, 5.271, 22.744], [8.653, 8.403, 17.534], [1.002, 3.54, 20.398], [4.602, 1.464, 17.783], [1.203, 6.781, 20.385], [3.0, 5.204, 22.804], [0.488, 3.416, 24.184], [8.449, 5.513, 17.132], [8.359, 8.571, 23.149], [9.872, 1.451, 24.471], [8.863, 8.484, 19.521], [10.16, 5.121, 20.888], [4.717, 10.061, 20.035], [7.356, 10.364, 23.147], [3.438, 8.554, 18.944], [9.893, 5.242, 24.524], [3.851, 8.965, 16.992], [5.373, 8.419, 22.366], [7.432, 6.89, 22.187], [7.843, 2.379, 12.697], [3.918, 6.794, 23.864], [4.284, 0.052, 23.051], [10.002, 3.368, 18.962], [0.392, 7.442, 16.282], [8.612, 4.92, 19.256], [2.061, 7.209, 18.689], [2.34, 5.079, 20.71], [0.664, 10.301, 24.077], [3.433, 4.054, 12.378], [7.048, 0.884, 12.456], [9.27, 10.249, 15.837], [3.144, 8.316, 11.934], [5.426, 1.06, 13.093], [7.591, 6.727, 19.535], [3.283, 3.828, 17.089], [8.194, 7.229, 11.01], [1.538, 6.34, 12.282], [2.932, 2.638, 15.821], [10.025, 6.612, 18.887], [7.186, 7.188, 12.426], [5.011, 7.321, 18.957], [5.4, 8.992, 13.904], [2.612, 3.196, 18.631], [1.593, 6.373, 15.561], [7.098, 8.47, 13.664], [0.492, 5.214, 14.901], [7.746, 7.924, 15.125], [5.847, 6.661, 16.599], [2.281, 10.415, 18.997], [9.49, 6.886, 17.161]]}, "structure_after_r2SCAN": {"cell_angstrom": [10.5, 10.5, 30.0], "elements": "O O Si Si Si O O O Si O O Si O O Si O Si O Si Si O O O O O Si O Si O O O O Si O Si Si O O Si O O O O Si O O O O O O Si O O Si O O O O O O Si O Si O Si Si O O O Si Si O O O O O O O Hf O O Hf O Hf O Hf Hf O Hf O Hf Hf O O Hf O O O Hf O O O O O O Hf O O Hf O O Hf O O Hf O Hf O Hf O Hf Hf Hf O Hf O Hf O O O Hf O O O O O O O O O Hf O O Hf O Ge Ba O O O Ge Ge O O O O O O O Ge Ge O O Ba O Ge", "tags": "1110001110011001101110100001111000000010001001111010111100111110101110002211112111212211122112112221222112211121111121111221221112121211221111121111111111111111111111", "positions_angstrom": [[6.615, 0.685, 10.856], [9.734, 0.34, 11.088], [0.563, 5.954, 11.032], [5.177, 0.056, 7.111], [10.236, 8.836, 7.497], [8.065, 0.122, 8.81], [5.957, 4.268, 13.417], [1.657, 10.274, 10.611], [7.328, 3.505, 13.921], [1.141, 4.42, 7.891], [4.697, 5.555, 5.93], [1.87, 3.539, 11.823], [8.733, 4.36, 13.812], [2.021, 5.082, 5.526], [1.091, 3.98, 6.324], [2.092, 7.53, 14.475], [4.852, 0.08, 14.34], [6.965, 6.523, 7.074], [9.04, 9.97, 9.91], [4.734, 5.154, 9.605], [1.168, 6.478, 9.614], [5.476, 10.496, 8.674], [7.795, 6.664, 9.443], [4.266, 1.364, 6.712], [8.49, 2.088, 7.081], [3.159, 6.142, 6.056], [2.283, 10.496, 5.74], [5.315, 10.418, 10.255], [10.236, 2.586, 15.188], [0.804, 4.375, 10.93], [4.545, 6.749, 9.957], [9.384, 10.019, 6.701], [2.674, 8.983, 6.254], [4.204, 9.258, 6.832], [2.622, 1.268, 6.724], [8.585, 3.684, 6.738], [8.774, 4.814, 7.918], [2.877, 6.382, 7.644], [2.459, 0.997, 9.945], [6.706, 0.15, 6.505], [2.934, 7.616, 5.372], [1.292, 8.655, 7.086], [0.594, 8.788, 12.486], [8.154, 0.487, 7.232], [1.854, 2.555, 6.146], [9.576, 6.371, 11.401], [3.194, 4.616, 9.507], [7.784, 10.052, 13.386], [5.437, 4.439, 10.87], [9.471, 7.399, 7.304], [4.836, 4.747, 12.351], [7.084, 4.106, 6.147], [8.179, 8.941, 10.774], [0.6, 10.305, 11.84], [2.021, 2.285, 10.827], [5.262, 8.94, 10.956], [10.009, 3.853, 5.891], [5.543, 4.683, 8.294], [5.344, 0.612, 15.797], [0.986, 3.397, 13.227], [10.23, 3.92, 14.274], [4.652, 6.372, 12.475], [1.828, 7.792, 12.887], [2.164, 1.002, 8.284], [4.42, 7.59, 11.369], [2.068, 5.464, 8.707], [0.87, 0.744, 13.084], [3.978, 0.792, 10.429], [7.044, 3.006, 15.418], [8.352, 6.4, 7.936], [6.032, 5.204, 6.82], [10.206, 9.215, 9.078], [9.085, 3.573, 23.24], [1.579, 10.433, 22.621], [9.895, 1.988, 21.223], [2.588, 5.569, 16.6], [7.128, 3.52, 18.728], [3.245, 0.257, 14.529], [3.021, 8.834, 23.069], [9.391, 10.617, 19.439], [7.355, 4.557, 21.238], [0.429, 0.237, 20.85], [9.663, 8.917, 24.884], [5.712, 3.81, 22.235], [1.61, 1.838, 24.546], [2.79, 1.797, 22.883], [8.387, 1.946, 19.482], [4.797, 5.926, 21.969], [6.188, 2.526, 17.165], [3.839, 3.615, 23.036], [8.396, 1.654, 23.035], [3.347, 0.412, 16.636], [1.305, 0.458, 16.222], [6.52, 4.99, 23.78], [5.723, 0.317, 21.912], [1.921, 1.985, 21.029], [9.476, 7.267, 22.998], [6.922, 7.98, 24.811], [5.647, 6.854, 23.859], [4.847, 4.182, 17.172], [9.59, 10.408, 22.744], [1.214, 3.789, 22.746], [1.69, 8.885, 24.7], [7.284, 1.426, 21.014], [4.644, 2.124, 21.243], [0.336, 7.16, 24.459], [1.433, 7.049, 22.761], [-0.164, 8.74, 20.818], [5.752, 7.493, 20.908], [7.088, 9.239, 20.968], [1.602, 5.264, 24.769], [3.479, 1.524, 19.71], [6.495, 2.383, 23.238], [2.657, 8.346, 21.161], [1.496, 1.66, 14.716], [7.586, 1.207, 17.767], [8.429, 5.477, 23.0], [8.515, 8.568, 17.73], [0.701, 3.735, 20.702], [4.454, 1.571, 17.962], [0.969, 6.989, 20.63], [2.733, 5.41, 23.06], [0.221, 3.622, 24.44], [8.256, 5.684, 17.388], [8.092, 8.776, 23.406], [9.605, 1.657, 24.728], [8.622, 8.687, 19.752], [9.866, 5.321, 21.165], [4.471, 10.267, 20.274], [7.089, 10.57, 23.404], [3.184, 8.76, 19.191], [9.626, 5.448, 24.781], [3.652, 9.138, 17.243], [5.106, 8.625, 22.622], [7.167, 7.097, 22.44], [7.769, 2.315, 12.889], [3.651, 7.0, 24.121], [4.017, 0.258, 23.307], [9.75, 3.563, 19.228], [0.205, 7.458, 16.42], [8.354, 5.121, 19.519], [1.814, 7.418, 18.924], [2.056, 5.256, 20.931], [0.397, 10.507, 24.334], [3.34, 4.036, 12.395], [6.953, 0.856, 12.532], [9.045, 10.445, 16.043], [3.096, 8.28, 12.006], [5.335, 1.061, 13.16], [7.334, 6.935, 19.75], [3.114, 3.922, 17.188], [8.147, 7.258, 11.037], [1.469, 6.336, 12.3], [2.811, 2.72, 15.901], [9.81, 6.788, 19.146], [7.139, 7.236, 12.464], [4.754, 7.523, 19.226], [5.298, 9.033, 13.988], [2.48, 3.296, 18.731], [1.387, 6.411, 15.65], [6.991, 8.469, 13.764], [0.345, 5.235, 14.933], [7.573, 7.962, 15.264], [5.713, 6.843, 16.923], [2.004, 10.597, 19.33], [9.336, 7.031, 17.41]]}, "run_times": ["melt and quench of 2 cells with the learned potential PET-MAD, 64 runs (166 atoms): 2,185 to 6,612 s each on 4 vCPUs (AMD EPYC, Intel Xeon).", "r²SCAN relaxation, 128 runs (166 atoms): 106 to 1,053 s each on 16 vCPUs (AMD EPYC, Intel Xeon).", "HSE06 single point, 4 runs (166 atoms): 388 to 528 s each on 16 vCPUs (AMD EPYC)."]}